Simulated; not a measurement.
{"formula": "Hf2Ir5Pt", "space_group": "Pbam", "property": "Mössbauer parameters", "of": {"nucleus": "193Ir"}, "method": {"name": "r²SCAN", "program": "dft", "known_error": "These runs use's own PAW data, which differ from the ground state's."}, "notes": ["Spin–orbit coupling is left out, which can move the gradients at and beside Hf, Ir and Pt. In our tests it moved some heavy elements' by next to nothing, and Bi's in Bi₂Se₃ by over half."], "caution": "Some of these results are doubtful; see the notes after them.", "structure": {"cell": {"a": 5.579, "b": 11.167, "c": 3.957}, "sites": [["Hf", "4g", 0.2456, 0.1267, 0], ["Ir", "2b", 0, 0, 0.5], ["Ir", "4g", 0.2493, 0.3741, 0], ["Ir", "4h", 0.0023, 0.7516, 0.5], ["Pt", "2d", 0, 0.5, 0.5]], "relaxed_in": "r²SCAN", "starting_structure": "a guess, made by putting other elements into another crystal's structure, and relaxing or resizing it with learned potentials"}, "values": {"sites": {"Ir1": {"isomer_shift_mm_per_s": 0.4, "quadrupole_splitting_mm_per_s": -0.99, "Vzz_1e21_V_per_m2": -6.31, "asymmetry": 0.31, "Vzz_axis": "at 18° to its shortest bond (to Ir)"}, "Ir2": {"isomer_shift_mm_per_s": 0.42, "quadrupole_splitting_mm_per_s": -0.62, "Vzz_1e21_V_per_m2": -3.91, "asymmetry": 0.37, "Vzz_axis": "along c"}, "Ir3": {"isomer_shift_mm_per_s": 0.46, "quadrupole_splitting_mm_per_s": -0.65, "Vzz_1e21_V_per_m2": -3.99, "asymmetry": 0.55, "Vzz_axis": "at 62° to its shortest bond (to Ir)"}}, "mean_isomer_shift_mm_per_s": 0.43}, "ground_state": {"method": "r²SCAN", "program": "dft", "energy_above_hull_meV_per_atom": 0, "magnetic_order": "none"}, "notes_on_the_results": {"notes": ["The parameters are for atoms at rest. Velocities are for the γ ray of 73 keV. The splitting has the sign of eQVzz, for the ground level's tabulated quadrupole moment Q of +751 mb (Stone, IAEA, INDC(NDS)-0833, 2021). A site's number counts its element's sites in the structure's order.", "At Ir1, a coarser mesh of k-points changes the quadrupole splitting by 0.05 mm/s.", "By Löwdin's projections in the DFT code, Ir1's d orbitals hold 7.94 electrons, and dxy + dx²−y² − (dxz + dyz)/2 − dz² is +0.06, with z along the axis of Vzz; Ir2's d orbitals hold 7.94 electrons, and dxy + dx²−y² − (dxz + dyz)/2 − dz² is +0.07, with z along the axis of Vzz; Ir3's d orbitals hold 7.92 electrons, and dxy + dx²−y² − (dxz + dyz)/2 − dz² is +0.07, with z along the axis of Vzz. These counts move charge from anions to cations, so they compare only between sites with like neighbours, and to about 0.03 electron. A positive imbalance makes Vzz more positive, but uneven p orbitals, which aren't counted, often outweigh it.", "The isomer shift is against Ir metal, from the density at the nucleus by a straight line that is fitted to the measured shifts of 7 sites. So few sites make the known error itself unsure, and five of them are complex ions, which we calculated in salts of our own choice."]}, "run_times": {"this_property": ["r²SCAN single point with electric field gradients (16 atoms, 704 k-points): 2.2 min on 4 vCPUs (Intel Xeon).", "r²SCAN single point with electric field gradients on a coarser k-mesh as a check (16 atoms, 378 k-points): 2.1 min on 4 vCPUs (Intel Xeon).", "r²SCAN single point (16 atoms, 378 k-points): 28 s on 16 vCPUs (AMD EPYC).", "Together these used 25 vCPU-minutes."]}}